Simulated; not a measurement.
{"formula": "Cs4As3", "space_group": "Cmcm", "property": "refractive index and optical absorption", "method": {"name": "r²SCAN+rVV10 by independent particles, moved to HSE06's gap, without excitons, local fields, phonons or spin–orbit coupling", "program": "dft", "known_error": "We have no test on magnets, and in our tests on 54 other crystals with direct gaps over 1.2 eV, it missed the refractive index measured below the gap by 3% on average."}, "notes": ["The onsets share the error of HSE06's gap. We have no test on such magnets, and in our tests on 44 magnetic insulators of 3d metals HSE06 missed the measured gap by 0.7 eV on average.", "The remaining notes are on the crystal's structure and ground state.", "r²SCAN+rVV10 can choose the wrong magnetic order, or give one to a crystal that really has none."], "caution": "Some of these results are doubtful; see the notes after them.", "values": {"refractive_index_at_long_wavelengths": 2.86, "electronic_permittivity": 8.17, "refractive_index_at_589_nm": 2.41, "refractive_index_at_589_nm_by_polarisation": {"along a": 2.06, "along b": 2.64, "along c": 2.51}, "birefringence_at_long_wavelengths": 0.867, "birefringence_at_589_nm": 0.578, "abbe_number": null, "onset_of_direct_absorption_at_1_per_μm_eV": 0.79, "onset_above_band_gap_eV": 0.04, "onset_of_direct_absorption_at_10_per_μm_eV": 0.86, "direct_absorption_at_589_nm_per_μm": 6.8, "efficiency_of_an_ideal_solar_cell_0.5_μm_thick_by_direct_absorption_percent": 22.1}, "structure": {"cell": {"a": 5.648, "b": 12.379, "c": 15.997}, "sites": [["Cs", "4a", 0, 0, 0], ["Cs", "4c", 0, 0.0249, 0.25], ["Cs", "8f", 0, 0.3136, 0.1122], ["As", "4c", 0, 0.723, 0.25], ["As", "8f", 0, 0.377, 0.6207]], "relaxed_in": "r²SCAN+rVV10", "starting_structure": "a calculated one, made by putting other elements into a structure from the Materials Project or the Crystallography Open Database and relaxing it with the learned potential PET-OMat"}, "ground_state": {"method": "r²SCAN+rVV10", "program": "dft", "energy_above_hull_meV_per_atom": 9, "magnetic_order": "antiferromagnetic"}, "notes_on_the_results": {"notes": ["Every transition is moved up by 0.35 eV, which makes the least direct gap 0.79 eV, as in HSE06. The band gap in HSE06 is 0.75 eV, and without phonons nothing is absorbed between the two.", "The transition across r²SCAN+rVV10's least direct gap is forbidden or nearly so: its Kane energy 2|p|²/m is under 0.01 eV. The first transition at that point whose mean Kane energy is 1 eV or more lies 2.14 eV higher. But absorption is strong just above that gap, so the transition across the least direct gap doesn't describe the edge.", "The polarisations' onsets lie close together: their spread, from where one reaches 1 per μm to where all do, is 0.04 eV.", "Up to 8 eV, the mean ε₂, smoothed by 0.1 eV, has peaks of 9.1 at 0.9 eV, 3.2 at 1.7 eV, 6.5 at 3.0 eV and 6.8 at 5.3 eV.", "Light of 589 nm lies above the direct gap, so the index there is the real part of a complex one, which we haven't tested and which can change fast with the wavelength. The mean index rises by 1.0235 from 656 to 486 nm, for an Abbe number of 1.4, which doesn't count, since the crystal absorbs at or near those wavelengths.", "Sunlight (AM1.5G) offers 57.7 mA/cm² above the band gap of 0.75 eV, of which a film 500 nm thick on a mirror, with no reflection at its front, absorbs 51.3. With only the radiative loss of a perfect absorber with that gap, a film's efficiency would be 22.1%.", "In a magnet one shift for all transitions is crude, and those within an ion's own shell, which colour many such crystals, are missing. Its magnetic order, with its orbitals, has less symmetry than the given structure, and so adds to any difference between polarisations. Domains, or warmth, would average that part out. Local fields, which are strong in a molecule or a molecular ion, would lower the index most along its bonds, and can halve the birefringence.", "The order of its spins splits polarisations that the given structure makes alike, so the spread of the onsets is unsure, and the birefringence may owe something to that order.", "The remaining notes are on the crystal's structure and ground state.", "In r²SCAN+rVV10, a gap as narrow as this crystal's is often half the real one, or less."]}, "run_times": {"this_property": ["HSE06 single point with band energies (28 atoms, 6 k-points, bands at 10 k-points, spin-polarised): 2.1 min on 32 vCPUs (AMD EPYC).", "r²SCAN+rVV10 single point with independent-particle optics (28 atoms, 96 k-points, 348 bands, k·p interpolation between the k-points, spin-polarised): 10 min on 16 vCPUs (Intel Xeon).", "r²SCAN+rVV10 single point with independent-particle optics (28 atoms, 96 k-points, 1 k-point for the optics, 39 empty bands, spin-polarised): 7.2 min on 16 vCPUs (Intel Xeon).", "Together these used 5.7 vCPU-hours."]}}